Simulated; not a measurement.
{"formula": "Ba3Al2ThO8", "space_group": "P-3m1", "property": "relaxed structure and formation energy", "method": {"name": "r²SCAN", "program": "our DFT code", "known_error": "On oxides and halides in our tests, it missed measured formation enthalpies by 0.07 eV per atom and volumes by 1% on average. Its competing phases and elements may have used any of our builds. Put on one zero, their energies agreed within 0.13 meV per atom in nine of ten, but about one magnetic run in fifty ended in another state."}, "notes": ["A learned potential took the relaxation's first steps, and DFT finished it. No distortion of lower symmetry was looked for, except any that an order of spins or orbitals brings, so the crystal may be unstable against one.", "The values with spin–orbit coupling rest on a further run, with no atom moved. All the others leave it out. In our tests on ThN and ThTe, the coupling raised the formation energy by 0.01 eV per atom in our DFT code, but by 0.06 and 0.03 in VASP.", "The hull is built from a list of measured and predicted phases of these elements, in the same method. Most of those were relaxed by a learned potential and then loosely by DFT, which in a few left the potential's cell as it was.", "In our tests the cohesive energies of Th to Cm missed by up to 1 eV per atom.", "A label such as Ba1 counts that element's sites, in the structure's order.", "The formation energy is relative to bcc Ba, fcc Al, fcc Th and O₂ molecules.", "Our list of phases has no other structure of this formula, so none was compared.", "Thorium has no stable isotope, so this crystal is radioactive.", "The gap in r²SCAN is typically 20 to 30% too narrow, by our tests."], "structure": {"cell": {"a": 5.955, "c": 7.601}, "sites": [["Ba", "1a", 0, 0, 0], ["Ba", "2d", "1/3", "2/3", 0.3149], ["Al", "2d", "1/3", "2/3", 0.7818], ["Th", "1b", 0, 0, 0.5], ["O", "2d", "1/3", "2/3", 0.007], ["O", "6i", 0.1749, 0.8251, 0.687]], "relaxed_in": "r²SCAN", "before_relaxation": {"source": "a calculated one from the Alexandria database", "space_group": "P-3m1", "cell": {"a": 6.014, "c": 7.694}, "sites": [["Ba", "1a", 0, 0, 0], ["Ba", "2d", "1/3", "2/3", 0.3139], ["Al", "2d", "1/3", "2/3", 0.7789], ["Th", "1b", 0, 0, 0.5], ["O", "2d", "1/3", "2/3", 0.0031], ["O", "6i", 0.1747, 0.8253, 0.6843]]}}, "values": {"formation_energy_eV_per_atom": -3.31, "energy_above_hull_meV_per_atom": 66, "cohesive_energy_eV_per_atom": 6.31, "band_gap_eV": 4.56, "gap_is_direct": true, "least_direct_gap_eV": 4.56, "density_g_per_cm3": 5.88, "volume_Å3_per_atom": 16.68, "magnetic_order": "none", "formation_energy_with_spin_orbit_eV_per_atom": -3.312, "band_gap_with_spin_orbit_eV": 4.51, "least_direct_gap_with_spin_orbit_eV": 4.51, "dimensions_of_bonding": 3, "is_polar": false, "nearest_neighbours_Å": {"Al–O": 1.71, "Th–O": 2.3, "Ba–O": 2.34}, "neighbours": {"Ba1": "12 O (6 at 2.99 and 6 at 3.44 Å)", "Ba2": "10 O (1 at 2.34, 6 at 2.98 and 3 at 3.27 Å)", "Al": "4 O (1 at 1.71 and 3 at 1.79 Å) [AlO₄ tetrahedron, angles 105 to 114°]", "Th": "6 O at 2.30 Å [ThO₆ octahedron, angles 86 to 94°]", "O1": "1 Al at 1.71 Å and 4 Ba (1 at 2.34 and 3 at 3.44 Å)", "O2": "1 Al at 1.79 Å, 1 Th at 2.30 Å and 4 Ba (2 at 2.98, 1 at 2.99 and 1 at 3.27 Å)"}, "shortest_distances_of_other_pairs_Å": {"Ba–Al": 3.52, "Ba–Th": 3.71}, "lowest_mixture_of_other_formulas": [{"formula": "Ba4Al2O7", "space_group": "Cmce", "share_of_atoms": 0.557, "formation_energy_eV_per_atom": -3.105, "structure_is_from": "the Materials Project"}, {"formula": "Ba3Al4O9", "space_group": "P-1", "share_of_atoms": 0.229, "formation_energy_eV_per_atom": -3.273, "structure_is_by_analogy": true}, {"formula": "ThO2", "space_group": "Fm-3m", "share_of_atoms": 0.214, "formation_energy_eV_per_atom": -4.194, "structure_is_from": "the Materials Project"}], "energy_above_that_mixture_meV_per_atom": 66}, "notes_on_the_results": {"notes": ["Through its 12 O, Ba1 shares faces with 6 Ba and 2 Th, edges with 6 Ba and 6 Al, and corners with 6 Ba. Through its 10 O, Ba2 shares faces with 6 Ba, 1 Al and 3 Th, edges with 3 Al, and corners with 9 Ba and 1 Al. Through its 4 O, Al shares a face with 1 Ba, edges with 6 Ba, and corners with 1 Ba and 3 Th. Through its 6 O, Th shares faces with 8 Ba, and corners with 6 Al.", "No moments survive from a start with parallel spins.", "The band gap is direct, at Γ."]}, "run_times": {"relaxation_and_ground_state": ["The learned potential PET-MAD, first guess at the structure, which DFT may not use (14 atoms): 12 s on 4 vCPUs (AMD EPYC).", "Our DFT code, r²SCAN single point, 3 runs (14 atoms): from 13 s (48 k-points, spin-polarised) to 16 s (240 k-points) on 4 vCPUs (Intel Xeon), summing to 44 s.", "Our DFT code, r²SCAN relaxation (14 atoms, 48 k-points, 6 steps): 26 s on 4 vCPUs (Intel Xeon).", "Our DFT code, r²SCAN single point with band energies, 2 runs (14 atoms, 48 k-points): 11 s (bands at 3 k-points) and 19 s (bands at 38 k-points) on 4 vCPUs (Intel Xeon).", "Our DFT code, r²SCAN+SOC single point with band energies (14 atoms, 36 k-points, bands at 8 k-points): 4 s on 16 vCPUs (AMD EPYC).", "Together these used 8.5 vCPU-minutes."]}}